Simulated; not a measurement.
{"formula": "Be2GeSiP4", "space_group": "I-4", "property": "point defect", "of": {"defect": "C on P's site"}, "method": {"name": "DD-RSH-CAM supercell at one k-point, with the atoms held where r²SCAN left them after a search in PBEsol, and corrected for its size", "program": "VASP 6.6.1, with our DFT code for the band gap and the permittivities, and pydefect 0.10.1 for the correction", "known_error": "Four deep acceptors' levels were 0.4 to 1.2 eV deeper than measured."}, "notes": ["Charges from +1 to −1 were calculated, in a supercell of 48 atoms whose images lie 9.6 Å apart. There, at one mean-value k-point, away from Γ, VASP relaxed nine defect structures with PBEsol, and then, with r²SCAN, the best at each charge that the defect held. A relaxation stops, often at its first step in the second functional, once it is predicted to gain under 4 meV more in the first or 8 meV in the second, and that gain is counted. One that runs out of steps may have up to 50 meV left. The size correction (after Kumagai and Oba) uses a static permittivity of 10.2 to 10.6 by axis.", "Only the nearest neighbours are listed, so longer bonds may be left out.", "A shallow level's depth isn't the hybrid's own, since the model takes its mass and permittivity from the study in r²SCAN."], "caution": "Some of these results are doubtful; see the notes after them.", "structure": {"cell": {"a": 5.152, "c": 10.293}, "sites": [["Be", "2a", 0, 0, 0], ["Be", "2c", 0, 0.5, 0.25], ["Ge", "2b", 0, 0, 0.5], ["Si", "2d", 0, 0.5, 0.75], ["P", "8g", 0.2306, 0.2437, 0.1274]], "relaxed_in": "r²SCAN", "starting_structure": "a calculated one from the Open Quantum Materials Database"}, "values": {"host_band_gap_eV": 1.67, "stable_charges": [0, -1], "transition_levels": [{"charges": "0/-1", "above_valence_band_eV": 0.06, "below_conduction_band_eV": 1.61, "kind": "shallow acceptor"}]}, "ground_state": {"method": "r²SCAN", "program": "our DFT code", "energy_above_hull_meV_per_atom": 0, "magnetic_order": "none"}, "notes_on_the_results": {"notes": ["VASP then ran DD-RSH-CAM on two of the defect's structures and on the perfect cell, with the atoms held. Those are the states that were stable in r²SCAN or might become so, and the hybrid hasn't tested any other charge. The valence-band top is the perfect cell's highest level, moved by r²SCAN's step from its k-point to the true top, and the gap of 1.7 eV is DD-RSH-CAM's by our DFT code. DD-RSH-CAM's share of exact exchange falls from 100% at short range to 11% at long range, which is the inverse of the crystal's electronic permittivity, and is half way between at 0.4 Å.", "As the Fermi level rises through the gap, the defect's charge goes from 0 to −1. (0/−1) is shallow: no deeper state of its hole was found, and a hydrogen-like model with a calculated band mass of 0.48 free-electron masses binds it by roughly 0.062 eV. No positive state was found to be stable in the gap.", "Counting from the valence-band top, the study from r²SCAN's energies, in HSE06's gap of 1.6 eV, has (0/−1) shallow, about 0.062 eV from the valence-band top by a hydrogen-like model.", "At a charge of −1, it has 2 Be at 1.86 Å, 1 Si at 1.87 Å and 1 Ge at 1.99 Å, where P had 2 Be at 2.17 Å, 1 Si at 2.26 Å and 1 Ge at 2.32 Å.", "In DD-RSH-CAM some of the charge is in a band at a charge of 0, so that state is left out.", "These further numbers aren't settled. A state at a charge of 0 isn't counted, since some of the charge is in a band. If it is counted, then by DD-RSH-CAM's own states, at 0 and −1, (0/−1) lies 0.32 eV above the valence-band top. The energy of so spread a hole depends on the cell. At its one k-point, the perfect crystal's highest filled level lies 0.20 eV below the valence-band top, and the hole gains up to 0.22 eV by exchange with itself.", "The remaining notes are on the crystal's structure and ground state.", "At its size, the gap in r²SCAN is typically 20 to 40% too narrow, by our tests, and can be under half the real one."]}, "run_times": {"this_property": ["Our DFT code, r²SCAN DFPT permittivity and Born charges with their ground state (8 atoms, 128 k-points, 432-point k-mesh for the density and further k-points of its own for the field's response): 26 s on 16 vCPUs (AMD EPYC).", "Our DFT code, RPA@r²SCAN dielectric matrix at one q-point with its ground state (8 atoms, 9 k-points, 1,226 empty bands, 150 eV screening cutoff): 25 s on 16 vCPUs (AMD EPYC).", "Our DFT code, DD-RSH-CAM single point (8 atoms, 128 k-points): 47 s on 16 vCPUs (AMD EPYC).", "Our DFT code, DD-RSH-CAM's screened stand-in single point with band energies (8 atoms, 128 k-points, bands at 2 k-points): 51 s on 16 vCPUs (AMD EPYC).", "Our DFT code, r²SCAN single point (8 atoms, 75 k-points): 7 s on 4 vCPUs (AMD EPYC).", "Our DFT code, HSE06 single point with band energies (8 atoms, 128 k-points, bands at 2 k-points): 36 s on 16 vCPUs (AMD EPYC).", "Our DFT code, r²SCAN single point with band energies (8 atoms, 128 k-points, bands at 4 k-points): 7 s on 4 vCPUs (AMD EPYC).", "Our DFT code, r²SCAN DFPT Γ-point phonons, permittivity and Born charges with their ground state (8 atoms, 128 k-points, 432-point k-mesh for the density and further k-points of its own for the field's response): 24 s on 16 vCPUs (AMD EPYC).", "pydefect, finite-size charge corrections, 9 runs: 2 to 3 s each on 4 vCPUs, summing to 20 s.", "Its runs, timed or not, include those on the perfect crystal, and the semilocal search for the defect's structures."]}}